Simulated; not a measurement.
{"formula": "Mn4BiSb3", "space_group": "Pmm2", "property": "magnetic ground state among collinear orders", "method": {"name": "r²SCAN", "program": "dft", "known_error": "On metals of V to Ni other than oxides and halides in our tests, it told rightly whether a magnet has a net moment or is an antiferromagnet in 82 of 96, made strong magnets' net moments 14% too large on average, and gave moments to 13 of 22 that have no magnetic order. Its competing phases and elements may have used any of our builds. Put on one zero, their energies agreed within 0.13 meV per atom in nine of ten, but about one magnetic run in fifty ended in another state."}, "notes": ["The moments are spins alone, and a site's is that within a sphere whose radius is about 0.4 of its atom's shortest bond.", "A label such as Mn1 counts that element's sites, in the structure's order.", "The values with spin–orbit coupling rest on a further run, with no atom moved and the spins started along c. All the others leave it out.", "The polarisation is averaged over about 0.1 eV.", "Moments that are too large can reverse the polarisation's sign, as they do in iron.", "In our tests r²SCAN made most magnetic metals' net moments too large, a few by over half. A weak moment can be several times too large, and even a large one may not be real.", "r²SCAN's large moments on Mn made several metals' volumes over 5% too large in our tests."], "caution": "Some of these results are doubtful; see the notes after them.", "values": {"magnetic_order": "ferromagnetic", "kind_of_order_is_decided_in_this_method": true, "net_moment_μB_per_formula_unit": 15.13, "magnetisation_T": 0.99, "site_moments_μB": {"Mn1": 3.95, "Mn2": 3.93, "Bi": -0.18, "Sb1": -0.16, "Sb2": -0.18, "Sb3": -0.17}, "spin_polarisation_at_fermi_level_percent": 5, "with_spin_orbit": {"sizes_of_spin_moments_μB": {"Mn": 3.95, "Bi": 0.16, "Sb": 0.17}, "net_spin_moment_μB_per_formula_unit": 15.19}, "without_it_on_the_same_k_points": {"sizes_of_spin_moments_μB": {"Mn": 3.94, "Bi": 0.18, "Sb": 0.17}, "net_spin_moment_μB_per_formula_unit": 15.1}, "list_of_orders": [{"order": "parallel spins", "energy_meV_per_magnetic_atom": 0}, {"order": "spins opposed in all of the Mn2–Mn2 pairs at 2.89 Å, none of the Mn1–Mn1 pairs at 2.98 Å and none of the Mn1–Mn2 pairs at 4.09 Å", "energy_meV_per_magnetic_atom": 74}, {"order": "spins opposed in all of the Mn2–Mn2 pairs at 2.89 Å, none of the Mn1–Mn1 pairs at 2.98 Å and all of the Mn1–Mn2 pairs at 4.09 Å", "energy_meV_per_magnetic_atom": 90}]}, "structure": {"cell": {"a": 4.191, "b": 5.869, "c": 7.251}, "sites": [["Mn", "2g", 0, 0.2533, 0], ["Mn", "2h", 0.5, 0.2541, 0.4863], ["Bi", "1a", 0, 0, 0.6607], ["Sb", "1b", 0, 0.5, 0.3288], ["Sb", "1c", 0.5, 0, 0.1586], ["Sb", "1d", 0.5, 0.5, 0.8253]], "relaxed_in": "r²SCAN", "starting_structure": "a calculated one from the Materials Project"}, "ground_state": {"method": "r²SCAN", "program": "dft", "energy_above_hull_meV_per_atom": 3}, "notes_on_the_results": {"notes": ["By their coarse meshes of k-points, the list's energies can be several meV off.", "This is the lowest state found from 32 collinear starts. The list's distances and energies, per Mn, are from rougher runs with fewer k-points, on the structure relaxed from parallel spins. With the two compared states relaxed and with the full k-points, the best other state of short period (spins opposed in all of the Mn2–Mn2 pairs at 2.89 Å, all of Mn1–Mn1 at 2.98 Å and all of Mn1–Mn2 at 4.09 Å) lies 82 meV per Mn higher. An order that turns over less often, as with two layers up and two down, or unevenly, as with one spin in four, lies closer to parallel spins, at +62 meV per Mn with the full k-points, but isn't counted as the best other state. The list leaves out further states, from +91 up."]}}